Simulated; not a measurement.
{"title": "The resistivity that dilute Zr adds to RuAl", "method": "Plane-wave PAW DFT in our DFT code, at 570 eV with a Fermi–Dirac smearing of 0.1 eV. In a small cell of 64 sites, r²SCAN relaxed each defect from one or more shaken starts with no symmetry, and the lowest end was searched for lower electronic and magnetic states in each functional but LAK, which is run without spin, and only where r²SCAN finds no moment. A moment that gains under 0.01 eV is dropped. That form, and up to two within 0.2 eV of it, were then relaxed with their symmetry held in a large cell of 216 sites at the crystal's own lattice, which chose between them. The resistivity is that of a lone defect in the infinite metal, to all orders in the large cell's self-consistent potential (on 4×4×4 k-points), and is averaged over its equivalent sites and orientations. One at.% is one defect for each 100 of the crystal's atoms. PBEsol, RPBE and LAK take the same structure, scaled to their own volume of the crystal. It's the cold, dilute limit, with no phonons, clusters or Kondo effect, and with no spin–orbit coupling unless that is named.", "our tests": "In our r²SCAN tests on about ten symmetric defects in six good metals, a denser mesh or a smearing of 0.04 eV changed the resistivity by at most 2%, and a cell of half the size by at most 4% (or 5% for one very weak scatterer). On 28 impurities' places, about twice as many fresh starts of the same kinds found nothing lower by more than about 0.01 eV, but other kinds of start often did. The functionals' spread is no bound on the error. Where H, B, C, N, O, F, P, S, Cl or Ar stands for a host atom, it was also searched from farther off that site. That found a lower form or pair at about one site in five, as their records say. Other guests had that search only in a few roomy hosts. About 600 of the searched sites also had a wider search in VASP, which led to a still lower form or pair at about 4% of them, so some of the rest probably have one too.", "lab check": "This method passed its lab check on elemental metals. The main method differed from the measured residual resistivities of 67 solutes and vacancies, in 12 elemental metals, by 30% on average, where our limit for passing is 35%. The 6 vacancies were off by a factor of 1.6 on average (5 too high), and the 12 solutes in cobalt by a factor of 1.6 on average (11 too low). The worst was a magnetic solute, too low by a factor of 4.9 in r²SCAN, but within a quarter in three other functionals. The main method differed from 6 less certain values, among them Ru's only two, by a factor of 2.3 on average. We found no measurement for Rh, Ir or a compound.", "host": {"formula": "RuAl", "structure": "CsCl type", "space group": "Pm-3m (221)", "a, b and c in r²SCAN, Å": [2.984, 2.984, 2.984]}, "defects": [{"defect": "Zr on the Ru site", "the added resistivity in the dilute limit, in µΩ·cm per at.%, as a mean over directions": {"r²SCAN": 8.93, "PBEsol": 9.29, "RPBE": 9.34, "LAK": 8.89}, "the methods' range, as % of their mean": 5, "that resistivity from the small cell, in r²SCAN": {"relaxed": 7.18, "with the host's atoms left on their sites": 4.63}, "the relaxed defect, in r²SCAN": {"nearest atoms' distances from it, Å (and those of their sites in the perfect crystal)": ["8 Al at 2.80 (2.58)", "6 Ru at 2.86 (2.98)"], "largest move of a host atom, Å": 0.21, "swelling of the crystal at a fixed number of sites, Å³, from the stress": 11.1, "Bader charge, e": 1.31, "host atoms' median Bader charges, e": {"Ru": -2.12, "Al": 2.12}}, "search": {"starts": 1}, "doubts": ["Some of these results are doubtful; see the notes after them."], "notes_on_the_results": {"doubts": ["The small cell's value is 20% lower, so the large one's may not have converged.", "Its r²SCAN energy of formation is about 0.3 eV lower than in the small cell, and so may not have converged.", "In r²SCAN it lies 0.4 eV above two separate defects, Zr on the Al site and Al on the Ru site, so it's probably only metastable against parting into those."]}}, {"defect": "Zr on the Al site", "the added resistivity in the dilute limit, in µΩ·cm per at.%, as a mean over directions": {"r²SCAN": 4.12, "PBEsol": 4.13, "RPBE": 4.07, "LAK": 4.15}, "the methods' range, as % of their mean": 2, "that resistivity from the small cell, in r²SCAN": {"relaxed": 4.02, "with the host's atoms left on their sites": 4.01}, "the relaxed defect, in r²SCAN": {"nearest atoms' distances from it, Å (and those of their sites in the perfect crystal)": ["8 Ru at 2.66 (2.58)", "6 Al at 3.00 (2.98)"], "largest move of a host atom, Å": 0.08, "swelling of the crystal at a fixed number of sites, Å³, from the stress": 8.9, "Bader charge, e": 1.59, "host atoms' median Bader charges, e": {"Ru": -2.11, "Al": 2.12}}, "search": {"starts": 1}}], "where it sits": {"about": "Each place's energy over the lowest one's, in eV, with any host atom that it replaces returned to the crystal. Vibrations are left out, and this doesn't say how much dissolves. The energies depend on the host's chemical potentials, and are given at the two outer bounds, where one of its own point defects costs nothing. A compound that forms a second phase first can stop an eV or more short of either. A functional is left out if those defects lack it, or if in it they would form by themselves. A place that is lowest at both bounds is lowest at any composition, and otherwise these don't settle it.", "at the bound that is rich in Ru": {"on the Ru site": {"r²SCAN": 2.3, "PBEsol": 2.61, "RPBE": 2.4}, "on the Al site": {"r²SCAN": 0.0, "PBEsol": 0.0, "RPBE": 0.0}}, "at the bound that is rich in Al": {"on the Ru site": {"r²SCAN": 0.4, "PBEsol": 0.34, "RPBE": 0.32}, "on the Al site": {"r²SCAN": 0.0, "PBEsol": 0.0, "RPBE": 0.0}}, "halfway between those": {"on the Ru site": {"r²SCAN": 1.35, "PBEsol": 1.48, "RPBE": 1.36}, "on the Al site": {"r²SCAN": 0.0, "PBEsol": 0.0, "RPBE": 0.0}}}, "series": ["The resistivity of Zr in place of an atom in conductors for wiring", "The resistivity of foreign atoms on the Ru site of RuAl", "The resistivity of foreign atoms on the Al site of RuAl"], "structures, in r²SCAN": {"crystal": {"primitive vectors, Å": [[2.9836, 0.0, 0.0], [0.0, 2.9836, 0.0], [0.0, 0.0, 2.9836]], "atoms, Å": ["Ru 0 0 0", "Al 1.4918 1.4918 1.4918"], "supercell, in primitive vectors": [[3, 3, 3], [-3, 3, -3], [-3, -3, 3]]}, "Zr on the Ru site": {"place in the crystal, Å": [0.0, 0.0, 0.0], "nearest atoms, from there": ["Zr 0 0 0", "Al 1.615 -1.615 -1.615", "Al -1.615 1.615 1.615", "Al 1.615 1.615 1.615", "Al 1.615 1.615 -1.615", "Al 1.615 -1.615 1.615", "Al -1.615 -1.615 -1.615", "Al -1.615 -1.615 1.615", "Al -1.615 1.615 -1.615", "Ru 2.862 0 0", "Ru -2.862 0 0", "Ru 0 0 2.862", "Ru 0 0 -2.862", "Ru 0 2.862 0", "Ru 0 -2.862 0", "Ru 0 3 -3", "Ru 0 -3 3", "Ru 0 -3 -3", "Ru 3 3 0", "Ru 3 -3 0", "Ru 3 0 3", "Ru 3 0 -3", "Ru -3 0 3", "Ru -3 3 0", "Ru 0 3 3", "Ru -3 -3 0", "Ru -3 0 -3"]}, "Zr on the Al site": {"place in the crystal, Å": [1.492, 1.492, 1.492], "nearest atoms, from there": ["Zr 0 0 0", "Ru 1.538 -1.538 -1.538", "Ru 1.538 1.538 -1.538", "Ru 1.538 -1.538 1.538", "Ru -1.538 -1.538 -1.538", "Ru -1.538 -1.538 1.538", "Ru -1.538 1.538 -1.538", "Ru -1.538 1.538 1.538", "Ru 1.538 1.538 1.538", "Al 3.002 0 0", "Al -3.002 0 0", "Al 0 0 3.002", "Al 0 0 -3.002", "Al 0 3.002 0", "Al 0 -3.002 0", "Al 0 3.002 -3.002", "Al 0 -3.002 3.002", "Al 0 -3.002 -3.002", "Al 3.002 3.002 0", "Al 3.002 -3.002 0", "Al 3.002 0 3.002", "Al 3.002 0 -3.002", "Al -3.002 0 3.002", "Al -3.002 3.002 0", "Al 0 3.002 3.002", "Al -3.002 -3.002 0", "Al -3.002 0 -3.002"]}}, "run_times": ["r²SCAN relaxation of the perfect crystal in our DFT code (2 atoms): 7 s on 8 vCPUs (AMD EPYC).", "r²SCAN relaxations from several starts, without symmetry, in our DFT code, 2 runs (64 atoms): 383 to 449 s each on 16 vCPUs (AMD EPYC, Intel Xeon 6975P-C).", "r²SCAN search for lower electronic states in our DFT code, 2 runs (64 atoms): 190 to 301 s each on 16 vCPUs (AMD EPYC, Intel Xeon 6975P-C).", "PBEsol stresses of the perfect crystal, for its volume, in our DFT code (2 atoms): 9 s on 8 vCPUs (AMD EPYC).", "PBEsol search for lower electronic states in our DFT code, 2 runs (64 atoms): 91 to 105 s each on 16 vCPUs (Intel Xeon 6975P-C).", "RPBE stresses of the perfect crystal, for its volume, in our DFT code (2 atoms): 11 s on 8 vCPUs (AMD EPYC).", "RPBE search for lower electronic states in our DFT code, 2 runs (64 atoms): 68 to 229 s each on 16 vCPUs (AMD EPYC, Intel Xeon).", "r²SCAN relaxation in our DFT code, 2 runs (216 atoms): 106 to 206 s each on 16 vCPUs (Intel Xeon).", "r²SCAN residual resistivity in our DFT code, 6 runs (64 to 216 atoms): 28 to 1,071 s each on 16 vCPUs (AMD EPYC, Intel Xeon, Intel Xeon 6975P-C, Intel Xeon Platinum 8375C).", "PBEsol residual resistivity in our DFT code, 2 runs (216 atoms): 150 to 402 s each on 16 vCPUs (AMD EPYC, Intel Xeon 6975P-C).", "RPBE residual resistivity in our DFT code, 2 runs (216 atoms): 292 to 358 s each on 16 vCPUs (AMD EPYC 9755, Intel Xeon).", "LAK stresses of the perfect crystal, for its volume, in our DFT code (2 atoms): 10 s on 8 vCPUs (AMD EPYC).", "LAK residual resistivity in our DFT code, 2 runs (216 atoms): 427 to 575 s each on 16 vCPUs (Intel Xeon).", "r²SCAN single point on the perfect supercell in our DFT code, 2 runs (64 to 216 atoms): 7 to 30 s each on 16 vCPUs (AMD EPYC).", "PBEsol single point on the perfect supercell in our DFT code (216 atoms): 22 s on 16 vCPUs (AMD EPYC).", "RPBE single point on the perfect supercell in our DFT code (216 atoms): 27 s on 16 vCPUs (AMD EPYC).", "r²SCAN stresses of the perfect crystal, for its volume, in our DFT code (2 atoms): 10 s on 8 vCPUs (AMD EPYC)."]}